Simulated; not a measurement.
{"material": "amorphous Zn₆₅In₃₅ oxide", "family": "amorphous oxide semiconductors", "design": {"base": "Zn", "second": "In", "second_percent": 35, "third": null, "third_percent": 0, "fourth": null, "fourth_percent": 0}, "nominal_atomic_percent": {"In": 16.09, "O": 54.02, "Zn": 29.89}, "method": "One cell of this glass, which learned potentials quenched from the melt and DFT then relaxed. One cell's values scatter about the glass's. Springs kept the hot anions from pairing. So fast a quench leaves more disorder than a real glass has, and the composition may really crystallise or unmix. VASP then calculated the cells in r²SCAN+rVV10 at one k-point, without spin. A cell counts as relaxed if no force is over 0.15 eV/Å. A learned potential proposes how the ions follow a strain or a field, and directions in which it slides are pinned. That can leave one cell's modulus a fifth too high. The moduli are Voigt's averages, an upper bound. Neighbours are counted within 1.32 times the cation's usual distance to its three nearest anions, and their means are over the cations. The mean bond length averages each kind of bond's median. The formation energy is from the elements' crystals and molecules, whose runs had their own cutoff and k-meshes, with no correction. The electrons' responses are plain r²SCAN's. The spectrum is of independent electrons on a finer mesh, with the empty bands raised by HSE06's shift. Tauc's line is fitted where α is 30,000 to 200,000 per cm, and no gap is given where it ends well below the cells' lowest transitions. The index is at 633 nm, from ε∞ in a finite field, with that spectrum's dispersion.", "check_against_measurements": {"summary": "Against measurements on dense films and bulk glasses of oxides and oxynitrides, this method's mean error, and its root-mean-square error in a change, were: density 1% low and 5% (45 cases); Young's modulus 18% low and 21% (29 cases); index 1% high and 3% (34 cases); dielectric constant κ 3% low and 37% (76 cases); Tauc gap 13% low and 23% (31 cases, and 1 with no value). Over amorphous materials of all sorts, they were 1% high and 2% for 50 bond lengths, and 1% high and 13% for 53 coordination numbers. No formation energy or thermal conductivity was compared.", "properties": {"density": {"bar": "met", "least_change_taken_as_resolved": "12%"}, "Young's modulus": {"bar": "missed, with an error in a change of 21% (23% among films), against a bar of 11% and 64% for predicting no change", "least_change_taken_as_resolved": "26%"}, "refractive index": {"bar": "missed, with an error in a change of 4.1% among films, against a bar of 3.5% and 19% for predicting no change", "least_change_taken_as_resolved": "7%"}, "dielectric constant κ": {"bar": "missed, with an error in a change of 37% (45% among films), against a bar of 15% and 90% for predicting no change", "least_change_taken_as_resolved": "57%"}, "mean bond length": {"bar": "missed, with an error in a change of 2.7% among films, against a bar of 2% and 22% for predicting no change", "least_change_taken_as_resolved": "4%"}, "mean coordination number": {"bar": "missed, with an error in a change of 13% (15% among films), against a bar of 10% and 69% for predicting no change", "least_change_taken_as_resolved": "17%"}}}, "atoms_in_the_cell": {"In": 16, "O": 54, "Zn": 30}, "density_g_per_cm3": 6.105, "youngs_modulus_gpa": 101.568, "mean_coordination": 4.609, "mean_bond_length_angstrom": 2.049, "formation_energy_ev_per_atom": -1.63, "bulk_modulus_gpa": 104.103, "shear_modulus_gpa": 37.972, "failures": [], "structure_from_the_learned_potential": {"cubic_cell_side_angstrom": 10.853, "positions_angstrom": {"In": [[9.951, 5.667, 8.909], [4.973, 8.293, 8.427], [3.459, 2.197, 1.377], [0.347, 9.472, 5.513], [4.994, 2.03, 9.678], [7.202, 5.411, 6.773], [0.776, 1.628, 3.733], [1.132, 7.491, 0.353], [10.518, 9.559, 9.274], [6.352, 0.293, 2.752], [2.503, 0.265, 8.743], [2.82, 7.61, 5.015], [6.264, 3.885, 1.781], [3.964, 9.461, 0.316], [9.956, 4.423, 1.046], [4.074, 2.947, 4.714]], "O": [[10.375, 8.784, 3.513], [6.873, 1.132, 9.566], [10.693, 4.672, 7.129], [10.603, 0.601, 2.197], [5.531, 1.87, 1.598], [0.749, 0.36, 10.153], [6.154, 9.263, 6.999], [2.074, 6.297, 3.508], [0.069, 3.496, 2.982], [8.791, 6.784, 7.41], [4.71, 7.516, 4.169], [7.214, 1.162, 6.301], [5.796, 8.847, 10.309], [2.452, 5.237, 8.137], [2.318, 9.606, 4.764], [7.041, 6.623, 5.06], [6.984, 9.778, 4.234], [10.124, 8.791, 0.362], [2.701, 6.169, 0.322], [8.298, 3.879, 5.603], [7.728, 7.692, 2.377], [0.31, 4.271, 10.115], [8.048, 1.493, 3.535], [3.671, 7.414, 6.947], [0.422, 7.434, 9.165], [10.604, 6.356, 1.492], [7.919, 10.596, 1.33], [5.854, 6.269, 8.316], [8.248, 4.444, 2.38], [10.562, 0.767, 5.268], [5.385, 5.852, 2.176], [4.853, 9.649, 2.263], [2.403, 0.912, 2.607], [8.486, 9.788, 8.855], [9.103, 9.327, 5.873], [3.622, 0.618, 10.665], [8.581, 5.883, 10.533], [0.797, 10.159, 7.572], [5.896, 3.655, 3.846], [1.99, 3.11, 5.205], [9.559, 1.764, 8.222], [6.305, 3.778, 10.538], [1.481, 2.135, 8.152], [9.841, 5.952, 4.291], [0.952, 7.491, 6.125], [9.331, 2.564, 0.255], [3.504, 3.286, 10.487], [4.944, 4.556, 6.004], [3.253, 3.789, 2.785], [4.744, 0.922, 4.615], [4.307, 1.04, 7.895], [2.125, 9.076, 1.232], [3.112, 9.027, 9.178], [8.04, 4.25, 8.408]], "Zn": [[1.613, 3.786, 7.121], [7.914, 2.802, 9.819], [5.42, 5.61, 4.303], [6.863, 5.441, 9.738], [7.061, 2.552, 4.903], [0.211, 1.155, 7.081], [5.411, 0.364, 6.459], [1.612, 4.452, 3.761], [9.281, 3.305, 7.145], [1.936, 7.331, 7.931], [8.897, 1.475, 1.755], [5.738, 7.846, 2.419], [2.292, 4.675, 9.995], [8.504, 8.554, 4.092], [10.256, 6.322, 6.108], [8.043, 6.083, 3.427], [1.245, 10.783, 1.137], [9.403, 4.001, 4.052], [3.45, 5.661, 1.977], [3.54, 10.448, 3.598], [9.639, 9.764, 1.971], [7.227, 10.171, 10.428], [4.181, 5.517, 7.44], [7.95, 0.649, 7.992], [0.078, 2.239, 9.72], [8.083, 8.597, 7.349], [5.984, 8.427, 5.27], [8.476, 0.214, 5.069], [8.872, 7.354, 0.852], [0.259, 7.016, 3.253]]}}, "structure_relaxed_by_dft": {"cubic_cell_side_angstrom": 10.824, "positions_angstrom": {"In": [[9.925, 5.643, 8.872], [4.951, 8.268, 8.412], [3.448, 2.192, 1.351], [0.339, 9.455, 5.513], [4.974, 2.034, 9.615], [7.161, 5.382, 6.739], [0.785, 1.622, 3.729], [1.141, 7.488, 0.341], [10.486, 9.546, 9.257], [6.329, 0.303, 2.771], [2.496, 0.265, 8.727], [2.81, 7.598, 5.006], [6.248, 3.88, 1.763], [3.947, 9.426, 0.323], [9.934, 4.411, 1.039], [4.066, 2.948, 4.674]], "O": [[10.341, 8.759, 3.542], [6.838, 1.116, 9.539], [10.658, 4.639, 7.102], [10.562, 0.589, 2.224], [5.51, 1.876, 1.623], [0.758, 0.36, 10.14], [6.133, 9.249, 6.993], [2.093, 6.287, 3.492], [0.077, 3.477, 2.946], [8.764, 6.739, 7.379], [4.688, 7.498, 4.149], [7.196, 1.181, 6.297], [5.769, 8.801, 10.292], [2.427, 5.244, 8.098], [2.312, 9.603, 4.771], [7.038, 6.632, 5.033], [6.969, 9.758, 4.24], [10.116, 8.791, 0.381], [2.738, 6.196, 0.29], [8.274, 3.877, 5.582], [7.734, 7.691, 2.372], [0.314, 4.259, 10.088], [8.025, 1.508, 3.538], [3.673, 7.405, 6.921], [0.4, 7.413, 9.139], [10.616, 6.331, 1.478], [7.881, 10.575, 1.348], [5.844, 6.264, 8.294], [8.228, 4.415, 2.356], [10.529, 0.778, 5.259], [5.393, 5.855, 2.132], [4.853, 9.629, 2.251], [2.404, 0.921, 2.6], [8.451, 9.734, 8.863], [9.081, 9.316, 5.9], [3.638, 0.608, 10.627], [8.573, 5.859, 10.51], [0.804, 10.127, 7.56], [5.875, 3.682, 3.828], [1.991, 3.1, 5.178], [9.532, 1.732, 8.211], [6.257, 3.756, 10.495], [1.489, 2.126, 8.133], [9.812, 5.914, 4.253], [0.951, 7.469, 6.098], [9.301, 2.556, 0.251], [3.458, 3.26, 10.417], [4.988, 4.535, 6.019], [3.243, 3.789, 2.753], [4.752, 0.928, 4.583], [4.287, 1.029, 7.85], [2.133, 9.043, 1.271], [3.078, 8.991, 9.163], [8.008, 4.222, 8.376]], "Zn": [[1.613, 3.77, 7.096], [7.884, 2.783, 9.787], [5.399, 5.614, 4.274], [6.847, 5.423, 9.714], [7.022, 2.561, 4.893], [0.22, 1.16, 7.059], [5.402, 0.352, 6.426], [1.596, 4.452, 3.731], [9.246, 3.264, 7.119], [1.927, 7.329, 7.913], [8.873, 1.483, 1.758], [5.744, 7.839, 2.394], [2.286, 4.688, 9.963], [8.47, 8.491, 4.149], [10.232, 6.29, 6.069], [8.016, 6.055, 3.392], [1.222, 10.74, 1.161], [9.37, 3.957, 4.025], [3.444, 5.671, 1.966], [3.526, 10.401, 3.566], [9.575, 9.73, 2.007], [7.197, 10.133, 10.424], [4.169, 5.501, 7.433], [7.922, 0.612, 7.979], [0.078, 2.228, 9.704], [8.051, 8.545, 7.353], [5.952, 8.42, 5.26], [8.459, 0.221, 5.068], [8.87, 7.341, 0.842], [0.261, 7.001, 3.241]]}}, "run_times": ["melt and quench on the learned potential PET-MAD-S 1.6 (with VASP's single points, to correct its pressure), 5 runs (100 atoms): 3,529 to 10,656 s each on 16 vCPUs (AMD EPYC, Intel Xeon).", "r²SCAN+rVV10 relaxation in VASP, 6 runs (98 to 100 atoms): 1,666 to 3,932 s each on 16 vCPUs (AMD EPYC, Intel Xeon).", "r²SCAN response to a field in VASP, 4 runs (98 to 100 atoms): 3,436 to 4,411 s each on 16 vCPUs (AMD EPYC).", "r²SCAN+rVV10 force constants in VASP, 4 runs (98 to 100 atoms): 1,579 to 2,323 s each on 16 vCPUs (AMD EPYC, Intel Xeon).", "r²SCAN+rVV10 elastic constants in VASP, 5 runs (100 atoms): 2,530 to 5,155 s each on 16 vCPUs (AMD EPYC, Intel Xeon).", "HSE06 levels in VASP, 4 runs (98 to 100 atoms): 265 to 526 s each on 16 vCPUs (AMD EPYC).", "r²SCAN optical spectrum in VASP, 4 runs (98 to 100 atoms): 1,393 to 1,602 s each on 16 vCPUs (AMD EPYC, Intel Xeon).", "melt and quench on the learned potential PET-MAD-S 1.6 (98 atoms): 2,513 s on 16 vCPUs (AMD EPYC).", "r²SCAN+rVV10 elastic constants in VASP, with no result: 4,042 s on 16 vCPUs (Intel Xeon)."]}